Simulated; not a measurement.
{"formula": "NaPbVF6", "space_group": "P-31c", "property": "refractive index and optical absorption", "method": {"name": "r²SCAN+U by independent particles, moved to HSE06's gap, without excitons, local fields, phonons or spin–orbit coupling", "program": "dft", "known_error": "We have no test on magnets, and in our tests on 54 other crystals with direct gaps over 1.2 eV, it missed the refractive index measured below the gap by 3% on average."}, "notes": ["In a magnet one shift for all transitions is crude, and those within an ion's own shell, which colour many such crystals, are missing. If p, d or f levels of Pb form a band edge, spin–orbit coupling mixes them, which can brighten a weak or forbidden transition, though not one that parity forbids, and can shrink the spread between polarisations.", "The onsets share the error of HSE06's gap. In our tests on 44 magnetic insulators of 3d metals, HSE06 missed the measured gap, mostly an edge of absorption, by 0.7 eV on average, and was usually too wide.", "Coordinates of k are in the reciprocal axes of the conventional cell.", "The remaining notes are on the crystal's structure and ground state.", "In our tests on five chlorides and bromides, the gap in r²SCAN with a U was up to 1.5 eV too narrow. We have tested no fluoride, whose gap may be several eV too narrow.", "r²SCAN+U can choose the wrong magnetic order, or give one to a crystal that really has none."], "caution": "The crystal's structure or ground state is in some doubt; see the notes after the results.", "values": {"refractive_index_at_long_wavelengths": 1.56, "electronic_permittivity": 2.43, "refractive_index_at_589_nm": 1.57, "refractive_index_at_589_nm_by_polarisation": {"across c": 1.58, "along c": 1.57}, "birefringence_at_long_wavelengths": 0.006, "birefringence_at_589_nm": 0.006, "abbe_number": 49, "onset_of_direct_absorption_at_1_per_μm_eV": 5.29, "onset_above_band_gap_eV": 1.74, "onset_of_direct_absorption_at_10_per_μm_eV": 7.32, "direct_absorption_at_589_nm_per_μm": 0, "efficiency_of_an_ideal_solar_cell_0.5_μm_thick_by_direct_absorption_percent": 0.3}, "structure": {"cell": {"a": 5.587, "c": 10.096}, "sites": [["Na", "2c", "1/3", "2/3", 0.25], ["Pb", "2b", 0, 0, 0], ["V", "2d", "2/3", "1/3", 0.25], ["F", "12i", 0.0422, 0.3811, 0.6415]], "relaxed_in": "r²SCAN+U (U = 1 eV on V)", "starting_structure": "a calculated one from the Alexandria database"}, "ground_state": {"method": "r²SCAN+U", "program": "dft", "energy_above_hull_meV_per_atom": 14, "magnetic_order": "ferromagnetic", "kind_of_order_is_decided_in_this_method": false}, "notes_on_the_results": {"notes": ["Every transition is moved up by 1.77 eV, which makes the least direct gap 3.58 eV, as in HSE06. The band gap in HSE06 is 3.54 eV, and without phonons nothing is absorbed between the two.", "The transition across r²SCAN+U's least direct gap, at a point near k = (0.63, −0.3, 0.21), is forbidden or nearly so: its Kane energy 2|p|²/m is under 0.01 eV. No transition at that point up to 3.0 eV higher has a mean Kane energy of 1 eV.", "Direct absorption that is under 1 per μm, but can still matter in a thick piece, begins at the least direct gap of 3.58 eV.", "Some polarisation reaches 1 per μm at 5.27 eV, and at 5.39 eV all of them do, a spread of 0.12 eV. By axis, it is first reached at 5.27 eV across c and 5.39 eV along c. In between, the strongest absorption falls back to 1.6 per μm, at 5.39 eV.", "Up to 11 eV, the mean ε₂, smoothed by 0.1 eV, has peaks of 0.25 at 5.8 eV, 3.0 at 8.4 eV and 3.6 at 9.9 eV.", "The remaining notes are on the crystal's structure and ground state.", "Another structure of this formula, one built by analogy with a form of NaSrVF₆, in space group P2_12_12_1, lies 12 meV per atom below the crystal.", "The magnetic order is undecided, since the lowest states are too close to rank with confidence.", "The gap depends on the order: in r²SCAN+U and on the same k-points, another state, with opposed spins and no net moment, has a gap that is 0.13 eV wider."]}, "run_times": {"this_property": ["HSE06 single point with band energies (18 atoms, 32 k-points, bands at 2 k-points, spin-polarised): 1.8 min on 16 vCPUs (Intel Xeon).", "r²SCAN+U single point with independent-particle optics (18 atoms, 196 k-points, 148 bands, k·p interpolation between the k-points, spin-polarised): 49 s on 16 vCPUs (Intel Xeon).", "r²SCAN+U single point with independent-particle optics (18 atoms, 196 k-points, 1 k-point for the optics, 37 empty bands, spin-polarised): 29 s on 16 vCPUs (Intel Xeon).", "Together these used 50 vCPU-minutes."]}}